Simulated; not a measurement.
{"formula": "Cu2HgGeS4", "space_group": "Pmn2_1", "property": "point defect", "of": {"defect": "Sb on Ge's site"}, "method": {"name": "r²SCAN supercell at one k-point, searched from several starting structures in PBEsol, corrected for its size, and set against HSE06's band edges", "program": "VASP 6.6.1, with our DFT code for the band edges and the permittivity, and pydefect 0.10.1 for the correction", "known_error": "Twenty donors' levels were 0.15 eV from measured ones on average, but the seven deeper than 0.1 eV were 0.4 off and the worst 1.4; formation energies were 0.5 eV off for Schottky and Frenkel pairs, nearly all in halides, and a like calculation of neutral oxygen vacancies was 0.8 eV off."}, "notes": ["Only the nearest neighbours are listed, so longer bonds may be left out.", "The remaining notes are on the crystal's structure and ground state.", "r²SCAN puts Cu's and Ag's filled d levels too high, so such a compound's gap is typically 0.6 to 1.1 eV too narrow, and can close."], "caution": "Some of these results are doubtful; see the notes after them.", "structure": {"cell": {"a": 7.704, "b": 6.544, "c": 6.316}, "sites": [["Cu", "4b", 0.2495, 0.1698, 0], ["Hg", "2a", 0, 0.3448, 0.4947], ["Ge", "2a", 0, 0.6776, 0.0033], ["S", "2a", 0, 0.3432, 0.091], ["S", "2a", 0, 0.7088, 0.6479], ["S", "4b", 0.2297, 0.8446, 0.1382]], "relaxed_in": "r²SCAN", "starting_structure": "a calculated one from the Materials Project"}, "values": {"host_band_gap_eV": 1.19, "stable_charges": [1, 0], "transition_levels": [{"charges": "+1/0", "above_valence_band_eV": 0.89, "below_conduction_band_eV": 0.29}], "formation_energy_with_fermi_level_at_valence_band_top_eV": {"+1": 0.55, "0": 1.44, "-1": 2.63}, "formation_energy_with_fermi_level_in_mid_gap_eV": 1.14, "growth_for_these_energies": {"favours_the_defect": "most", "chemical_potentials_from_elements_at_0_K_eV": {"Sb": -0.09, "Ge": -0.24}, "in_equilibrium_with": ["elemental Hg", "solid GeS₂ from the Materials Project", "solid HgS from the Materials Project", "solid Hg₃Sb₂S₃ (structure by analogy)"]}, "unpaired_electrons": {"+1": 0, "0": 1}, "capture_of_a_carrier": {"charge_before": 0, "captures": "hole", "zero_phonon_line_eV": 0.89, "relaxation_energy_eV": 0.33, "mean_phonon_energy_meV": 28, "huang_rhys_factor": 12.0, "classical_barrier_to_nonradiative_capture_eV": 0.23, "emission_peak_if_radiative_eV": 0.56, "emission_width_at_300_K_eV": 0.32}}, "ground_state": {"method": "r²SCAN", "program": "our DFT code", "energy_above_hull_meV_per_atom": 1, "magnetic_order": "none"}, "notes_on_the_results": {"notes": ["Charges from +1 to −1 were calculated, in a supercell of 64 atoms whose images lie 11.9 Å apart. There, at one mean-value k-point, away from Γ, VASP relaxed eleven defect structures with PBEsol, and then, with r²SCAN, the best at each charge that the defect held. A relaxation stops, often at its first step in the second functional, once it is predicted to gain under 4 meV more in the first or 8 meV in the second, and that gain is counted. One that runs out of steps may have up to 50 meV left. The size correction (after Kumagai and Oba) uses a static permittivity of 11.6 to 15.2 by axis, from our DFT code's perturbation theory with r²SCAN. That functional gives this crystal a direct gap of only 0.36 eV, so the permittivity is a rough one, from a coarse k-mesh that avoids the points of high symmetry.", "Aligned by the mean electrostatic potential, HSE06's valence-band top lies 0.65 eV below r²SCAN's, and its conduction-band bottom 0.16 eV above r²SCAN's, whose gap is 0.38 eV with the supercell's settings. These values leave out spin–orbit coupling, which narrows the ground state's gap by 0.02 eV. Unless it is said below, a deep level stays put while those edges move, so its depth changes by that edge's shift.", "No negative state was found to be stable in the gap (though the crossing (0/−1) lies only 0.01 eV inside the conduction band).", "At a charge of +1, it has 4 S at 2.42 Å, where Ge had 4 S at 2.25 Å. At a charge of 0, with one unpaired electron and 69% of the atoms' spin on four S and one Sb, it has 4 S at 2.51 to 2.56 Å, where Ge had 4 S at 2.25 Å.", "These energies put the crystal 1 meV per atom above its competing phases of other formulas, which is within the functional's error, so it is taken as level with them, which narrows the chemical potentials' range or fixes them.", "At a charge of 0 the defect can capture a hole from the valence-band top, which frees 0.89 eV. The atoms then move, by 3.0 amu^½ Å in mass-weighted distance, and give 0.33 eV to phonons, so the emission peaks at 0.56 eV. Of that relaxation, 0.06 eV is the correction for the cell's size, mostly for the ions' polarisation beyond it. The motion and its forces are only those within the cell. By the forces that set off that motion, the phonons' mean energy is 28 meV, and so the Huang–Rhys factor is 12. That makes the band 0.23 eV wide at half its height in the cold, and 0.32 eV at 300 K. The two states' parabolas cross 0.23 eV up, which is the classical barrier to capture without light. Any error in HSE06's gap passes into these energies. Stiff modes rule the phonons' mean energy, so the Huang–Rhys factor is a lower bound. In our tests in GaN, this method's emission peaks were 0.15 to 0.9 eV too low.", "These further numbers aren't settled. At a charge of 0 the search for a trapped electron found one that is bound by 0.35 eV, but only 13% of it lies on its leading atom. The distortion that traps the electron costs 0.28 eV, so that its light would peak at 0.56 eV.", "Another form of this crystal is 2 meV per atom lower, so this one may be unstable to a distortion that this supercell can't hold."]}, "run_times": {"this_property": ["Our DFT code, r²SCAN single point (16 atoms, 36 k-points): 14 s on 4 vCPUs (AMD EPYC).", "Our DFT code, HSE06 single point with band energies (16 atoms, 54 k-points, bands at 1 k-point): 3.7 min on 16 vCPUs (AMD EPYC).", "Our DFT code, r²SCAN single point with band energies (16 atoms, 64 k-points, bands at 4 k-points): 24 s on 4 vCPUs (AMD EPYC).", "Our DFT code, r²SCAN DFPT permittivity and Born charges with their ground state (16 atoms, 36 k-points): 5.1 min on 16 vCPUs (AMD EPYC).", "Our DFT code, r²SCAN DFPT Γ-point phonons with their ground state (16 atoms, 36 k-points): 39 min on 16 vCPUs (AMD EPYC).", "pydefect, finite-size charge corrections, 19 runs: 2 to 3 s each on 4 vCPUs, summing to 41 s.", "Its runs, timed or not, include those on the perfect crystal, and any on an element, but not those behind its hull of competing phases."]}}